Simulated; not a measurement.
{"formula": "MgZnV2O6", "space_group": "Cm", "property": "a calculation that gave no result", "of": {"calculation": "magnetocrystalline anisotropy", "settings": {"functional": "r2SCAN", "self-consistent": false}}, "method": {"name": "magnetocrystalline anisotropy, for the crystal as relaxed in r²SCAN+U (U = 1 eV on V)", "program": "dft"}, "notes": ["The remaining notes are on the crystal's structure and ground state.", "r²SCAN+U can choose the wrong magnetic order, or give one to a crystal that really has none.", "A U can give moments to a compound with one d electron that really has none, as it does the metal SrVO₃, and VO₂, whose ions really pair."], "caution": "The crystal's structure or ground state is in some doubt; see the notes after the results.", "structure": {"cell": {"a": 10.297, "b": 3.754, "c": 6.925, "beta": 78.47}, "sites": [["Mg", "2a", 0, 0, 0], ["Zn", "2a", 0.2764, 0, 0.2354], ["V", "2a", 0.347, 0, 0.7743], ["V", "2a", 0.9417, 0, 0.4388], ["O", "2a", 0.0836, 0, 0.2645], ["O", "2a", 0.1847, 0, 0.8449], ["O", "2a", 0.4297, 0, 0.9944], ["O", "2a", 0.4027, 0, 0.4931], ["O", "2a", 0.8164, 0, 0.2846], ["O", "2a", 0.9097, 0, 0.7279]], "relaxed_in": "r²SCAN+U (U = 1 eV on V)", "starting_structure": "a calculated one from the Materials Project"}, "ground_state": {"method": "r²SCAN+U", "program": "dft", "energy_above_hull_meV_per_atom": 59, "magnetic_order": "ferromagnetic", "kind_of_order_is_decided_in_this_method": false}, "notes_on_the_results": {"notes": ["The anisotropy is not settled, since second variation couldn't be solved, and self-consistent runs alone aren't made for an order of so low a symmetry. The finest k-mesh has 72 points, with a smearing of 0.05 eV.", "The remaining notes are on the crystal's structure and ground state.", "The crystal's relaxation moved far from the starting structure.", "Learned potentials relaxed some other structures of this formula and put them higher, and DFT didn't calculate them, so one may still be lower.", "The magnetic order is undecided, since the lowest states are too close to rank with confidence."]}, "run_times": {"this_calculation": ["r²SCAN single point with force-theorem magnetic anisotropy, stopped by an error (10 atoms, 72 k-points, spin-polarised): 23 s on 16 vCPUs (AMD EPYC).", "r²SCAN single point (10 atoms, 72 k-points, spin-polarised): 33 s on 4 vCPUs (AMD EPYC).", "pymatgen, Ewald sums of magnetic dipoles: 1 s on 4 vCPUs (Intel Xeon).", "Together these used 8.4 vCPU-minutes."]}}